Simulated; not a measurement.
{"material": "amorphous B₀.₆Al₀.₄O₁.₅ on InP", "family": "amorphous insulators on silicon, germanium and other cubic channels", "design": {"channel": "InP", "host": "B", "guest": "Al", "share": 0.4, "nitrogen": 0}, "what": "one cell of amorphous B₀.₆Al₀.₄O₁.₅", "formula": "Al20B30O75", "method": "Quenched from the melt with the learned potential PET-MAD, which also gave the vibrations, and relaxed with its cell in r²SCAN (our DFT code). The gap with vibrations is from one snapshot, so its difference from the gap at rest is noisy. A gap is at Γ. It passes over one filled level for every 20 anions, and up to as many empty ones that are spread over fewer than ten atoms. The optical permittivity is from r²SCAN in VASP.", "check_against_measurements": {"summary": "This method failed its check, against internal photoemission from one group on 12 channels and photoemission from seven groups on silicon. Between channels, a change in the insulator's conduction edge over the channel's valence edge was 0.68 eV off (root mean square), where 0.5 was allowed and predicting no change gives 0.70. A change of insulator was 0.69 eV off for electrons, against 0.64, and 0.87 for holes, against 0.92. Without silica, both were about twice as far off as predicting no change. Against internal photoemission, the conduction edges of insulators other than silica lay 0.5 eV too low on silicon, on average, and 0.5 eV too high on germanium. Barriers for holes were 0.7 eV too high on average, and Al₂O₃'s and HfO₂'s on silicon 0.9 to 2.3 eV too high. Nine of the alloy channels weren't compared, SiGe among them. The channel's gap, which the barrier for electrons subtracts, is unchecked, as are the density, the permittivity and the bonds.", "properties": {}}, "caveats": ["By our own rule, a cell is partly crystallised if its cations' strongest Bragg peak is over half a perfect crystal's. Glassy ones have 0.15 to 0.4 of it, and some lie between.", "The hybrid's gaps of these glasses can miss those of real films by about 2 eV either way. Silica's is 9.9 eV against a measured 8.9 (Afanas'ev and Stesmans, 2000)."], "quench_ps": 14.4, "partly_crystallised": false, "density_g_cm3": 1.963, "optical_permittivity_zz": 2.083, "gap_ev": {"r2scan": 5.55, "hse06": 6.627, "dielectric_dependent_pbe0": 9.692, "dielectric_dependent_pbe0_with_vibrations": 9.185}, "cations": {"Al": {"anions_around": 4.3, "median_bond_angstrom": 1.788}, "B": {"anions_around": 3.0, "median_bond_angstrom": 1.365}}, "largest_force_left_ev_angstrom": 0.024, "structure_from_learned_potential": {"lattice_angstrom": [[12.004, 0.0, 0.0], [0.0, 12.004, 0.0], [0.0, 0.0, 12.004]], "sites_fractional": [["O", 0.7607, 0.2132, 0.2493], ["O", 0.0017, 0.7813, 0.4776], ["B", 0.5797, 0.2372, 0.8985], ["O", 0.9902, 0.6542, 0.6789], ["B", 0.7482, 0.2309, 0.5847], ["O", 0.1626, 0.7384, 0.3596], ["O", 0.6238, 0.3331, 0.9439], ["Al", 0.7007, 0.6051, 0.5188], ["Al", 0.307, 0.0163, 0.771], ["O", 0.5897, 0.8928, 0.6629], ["O", 0.1853, 0.0447, 0.6791], ["O", 0.7576, 0.5293, 0.4097], ["B", 0.7451, 0.9755, 0.4391], ["Al", 0.0517, 0.6519, 0.4101], ["O", 0.5796, 0.6928, 0.5054], ["Al", 0.0392, 0.3724, 0.3284], ["O", 0.9275, 0.6102, 0.3547], ["B", 0.6972, 0.4194, 0.6614], ["O", 0.0731, 0.5672, 0.9076], ["Al", 0.7591, 0.0938, 0.92], ["O", 0.1134, 0.5883, 0.5388], ["O", 0.8976, 0.594, 0.9855], ["O", 0.6222, 0.135, 0.9091], ["B", 0.924, 0.2218, 0.4679], ["O", 0.4733, 0.7451, 0.8241], ["O", 0.8575, 0.2026, 0.5571], ["Al", 0.7487, 0.8789, 0.9482], ["O", 0.9951, 0.0765, 0.7373], ["O", 0.7721, 0.732, 0.5605], ["O", 0.4235, 0.9738, 0.8659], ["O", 0.0127, 0.2994, 0.4693], ["Al", 0.6471, 0.8129, 0.5626], ["B", 0.6465, 0.4143, 0.8673], ["O", 0.426, 0.449, 0.2625], ["O", 0.2545, 0.3478, 0.878], ["O", 0.7944, 0.7609, 0.0126], ["Al", 0.2961, 0.7413, 0.0693], ["B", 0.2938, 0.4329, 0.9442], ["O", 0.116, 0.4962, 0.3737], ["O", 0.2677, 0.5417, 0.9148], ["B", 0.6736, 0.5091, 0.1338], ["O", 0.1971, 0.2032, 0.0035], ["B", 0.9788, 0.6319, 0.9169], ["B", 0.0396, 0.5652, 0.6341], ["O", 0.1413, 0.9155, 0.303], ["O", 0.0773, 0.9995, 0.5156], ["B", 0.1716, 0.8058, 0.2665], ["O", 0.9822, 0.1526, 0.0632], ["B", 0.0097, 0.7536, 0.7427], ["O", 0.8512, 0.2017, 0.927], ["B", 0.0863, 0.1238, 0.7011], ["O", 0.4589, 0.862, 0.4042], ["Al", 0.4971, 0.8784, 0.7696], ["B", 0.1777, 0.6077, 0.9222], ["O", 0.4823, 0.2562, 0.8375], ["O", 0.7265, 0.3432, 0.581], ["O", 0.1553, 0.0824, 0.1991], ["O", 0.3708, 0.8568, 0.022], ["O", 0.8955, 0.4199, 0.3073], ["O", 0.0182, 0.4585, 0.6561], ["O", 0.6858, 0.3777, 0.7678], ["B", 0.3168, 0.8368, 0.6038], ["B", 0.4695, 0.3594, 0.4921], ["O", 0.829, 0.9408, 0.5027], ["O", 0.3536, 0.7414, 0.5654], ["O", 0.3048, 0.1631, 0.8368], ["Al", 0.1101, 0.8723, 0.4426], ["B", 0.2485, 0.2406, 0.9145], ["O", 0.0087, 0.9385, 0.9228], ["O", 0.9084, 0.1711, 0.3683], ["O", 0.9749, 0.7328, 0.8634], ["B", 0.9019, 0.2319, 0.0229], ["B", 0.8027, 0.1453, 0.325], ["O", 0.3593, 0.8996, 0.6884], ["Al", 0.9493, 0.0051, 0.0458], ["B", 0.524, 0.9451, 0.4383], ["Al", 0.4451, 0.7242, 0.4537], ["O", 0.2396, 0.937, 0.8898], ["O", 0.6127, 0.8544, 0.8995], ["O", 0.1967, 0.786, 0.164], ["O", 0.2245, 0.8897, 0.5489], ["B", 0.5489, 0.7576, 0.9047], ["O", 0.4596, 0.4579, 0.4571], ["O", 0.1998, 0.4045, 0.5322], ["Al", 0.1147, 0.2007, 0.1255], ["B", 0.4111, 0.1855, 0.7903], ["O", 0.1933, 0.7202, 0.9544], ["Al", 0.888, 0.8207, 0.56], ["B", 0.8562, 0.5235, 0.3577], ["O", 0.7931, 0.9742, 0.8332], ["O", 0.4789, 0.2664, 0.5358], ["O", 0.9281, 0.8422, 0.7004], ["B", 0.1555, 0.4913, 0.4811], ["O", 0.3647, 0.6299, 0.1144], ["O", 0.0943, 0.3078, 0.2175], ["O", 0.6921, 0.4259, 0.2014], ["O", 0.3602, 0.4101, 0.0305], ["O", 0.6794, 0.5254, 0.6357], ["O", 0.1095, 0.2288, 0.6792], ["O", 0.8808, 0.3233, 0.0827], ["O", 0.6272, 0.5251, 0.8887], ["Al", 0.5278, 0.1336, 0.5847], ["Al", 0.0841, 0.3419, 0.5986], ["Al", 0.9324, 0.9596, 0.7913], ["O", 0.4933, 0.044, 0.4781], ["B", 0.4281, 0.5133, 0.3519], ["O", 0.5665, 0.5145, 0.0803], ["O", 0.6696, 0.1538, 0.6065], ["O", 0.4074, 0.6212, 0.3623], ["O", 0.0085, 0.949, 0.1639], ["O", 0.6434, 0.9134, 0.4475], ["O", 0.7458, 0.5923, 0.1059], ["O", 0.4283, 0.1185, 0.6992], ["Al", 0.4171, 0.5007, 0.1276], ["Al", 0.8085, 0.3425, 0.2058], ["O", 0.7418, 0.0562, 0.3614], ["O", 0.7995, 0.9963, 0.0323], ["Al", 0.1221, 0.8398, 0.889], ["B", 0.1614, 0.9826, 0.5849], ["B", 0.5838, 0.5754, 0.9803], ["B", 0.8109, 0.6526, 0.0328], ["B", 0.3474, 0.9192, 0.9356], ["B", 0.0991, 0.99, 0.2157], ["O", 0.5649, 0.6837, 0.9889], ["O", 0.1152, 0.805, 0.7479]]}, "structure_after_r2scan": {"lattice_angstrom": [[11.87, -0.023, 0.278], [-0.023, 11.977, -0.234], [0.278, -0.234, 12.29]], "sites_fractional": [["O", 0.7472, 0.2261, 0.2746], ["O", 0.0118, 0.7843, 0.4861], ["B", 0.5778, 0.2396, 0.8977], ["O", 0.9933, 0.6566, 0.6759], ["B", 0.7442, 0.2334, 0.5813], ["O", 0.1691, 0.74, 0.3551], ["O", 0.625, 0.3376, 0.9364], ["Al", 0.704, 0.6076, 0.528], ["Al", 0.3032, 0.0126, 0.7742], ["O", 0.5887, 0.8951, 0.6665], ["O", 0.1888, 0.0458, 0.6802], ["O", 0.7582, 0.5315, 0.416], ["B", 0.7503, 0.9771, 0.4433], ["Al", 0.0613, 0.6528, 0.4163], ["O", 0.5817, 0.6913, 0.5136], ["Al", 0.0416, 0.3721, 0.3294], ["O", 0.9346, 0.6115, 0.3688], ["B", 0.6984, 0.4224, 0.6599], ["O", 0.0757, 0.5659, 0.8868], ["Al", 0.7549, 0.0966, 0.9271], ["O", 0.1226, 0.5889, 0.5367], ["O", 0.8951, 0.594, 0.9659], ["O", 0.6184, 0.1379, 0.9131], ["B", 0.9251, 0.2266, 0.4656], ["O", 0.471, 0.7411, 0.8238], ["O", 0.8577, 0.209, 0.5554], ["Al", 0.7437, 0.8813, 0.9448], ["O", 0.9973, 0.0829, 0.743], ["O", 0.7754, 0.7374, 0.5648], ["O", 0.4182, 0.9715, 0.8661], ["O", 0.0163, 0.302, 0.466], ["Al", 0.6482, 0.8153, 0.5645], ["B", 0.6529, 0.4164, 0.8628], ["O", 0.4251, 0.4477, 0.2495], ["O", 0.246, 0.344, 0.8901], ["O", 0.7946, 0.765, 0.0007], ["Al", 0.2884, 0.7394, 0.0643], ["B", 0.2935, 0.4322, 0.947], ["O", 0.1233, 0.4941, 0.3738], ["O", 0.2697, 0.5401, 0.9171], ["B", 0.6771, 0.5186, 0.13], ["O", 0.1975, 0.1959, 0.0111], ["B", 0.9808, 0.6317, 0.9009], ["B", 0.0453, 0.5667, 0.6304], ["O", 0.1187, 0.9084, 0.2992], ["O", 0.0908, 0.0065, 0.5157], ["B", 0.1604, 0.8008, 0.2618], ["O", 0.9775, 0.1479, 0.0709], ["B", 0.0151, 0.7581, 0.7359], ["O", 0.8515, 0.201, 0.9406], ["B", 0.0888, 0.127, 0.6985], ["O", 0.4654, 0.8522, 0.4119], ["Al", 0.4939, 0.8739, 0.7713], ["B", 0.1784, 0.6055, 0.9141], ["O", 0.481, 0.2547, 0.8399], ["O", 0.7172, 0.3447, 0.5756], ["O", 0.1441, 0.0716, 0.1985], ["O", 0.3583, 0.8594, 0.0197], ["O", 0.8983, 0.4224, 0.3126], ["O", 0.023, 0.4602, 0.6504], ["O", 0.6917, 0.3788, 0.7625], ["B", 0.3153, 0.8324, 0.6057], ["B", 0.4685, 0.3466, 0.4852], ["O", 0.8354, 0.9447, 0.5024], ["O", 0.3497, 0.734, 0.5668], ["O", 0.3017, 0.1606, 0.8412], ["Al", 0.118, 0.8758, 0.4418], ["B", 0.2451, 0.2365, 0.9231], ["O", 0.0031, 0.9403, 0.9213], ["O", 0.9072, 0.1779, 0.3665], ["O", 0.9816, 0.7363, 0.8579], ["B", 0.8993, 0.2288, 0.0358], ["B", 0.7971, 0.153, 0.3351], ["O", 0.3562, 0.8932, 0.6916], ["Al", 0.9404, 0.0018, 0.047], ["B", 0.5278, 0.9393, 0.4435], ["Al", 0.4492, 0.716, 0.4591], ["O", 0.2321, 0.9364, 0.8908], ["O", 0.6098, 0.8527, 0.8964], ["O", 0.1809, 0.7784, 0.1593], ["O", 0.2328, 0.8908, 0.5467], ["B", 0.5457, 0.7554, 0.9015], ["O", 0.4693, 0.4357, 0.435], ["O", 0.2075, 0.4037, 0.5235], ["Al", 0.1117, 0.1915, 0.1306], ["B", 0.4101, 0.1827, 0.7938], ["O", 0.1901, 0.7186, 0.9491], ["Al", 0.8916, 0.828, 0.5636], ["B", 0.8609, 0.5258, 0.3668], ["O", 0.7917, 0.978, 0.8366], ["O", 0.4697, 0.2626, 0.5418], ["O", 0.9337, 0.8476, 0.7007], ["B", 0.1635, 0.4899, 0.4765], ["O", 0.36, 0.6343, 0.114], ["O", 0.0984, 0.3026, 0.2205], ["O", 0.6951, 0.4438, 0.2022], ["O", 0.3648, 0.4139, 0.0252], ["O", 0.6853, 0.5301, 0.6416], ["O", 0.1115, 0.2286, 0.666], ["O", 0.8766, 0.3191, 0.0996], ["O", 0.639, 0.5282, 0.8889], ["Al", 0.5243, 0.1322, 0.5858], ["Al", 0.0891, 0.3415, 0.5909], ["Al", 0.9341, 0.9656, 0.7947], ["O", 0.4932, 0.0396, 0.4812], ["B", 0.4341, 0.5022, 0.3439], ["O", 0.5707, 0.5201, 0.0775], ["O", 0.667, 0.154, 0.603], ["O", 0.4158, 0.6092, 0.3701], ["O", 0.9936, 0.9419, 0.1595], ["O", 0.6491, 0.9115, 0.4528], ["O", 0.7483, 0.6017, 0.0974], ["O", 0.4283, 0.1147, 0.7029], ["Al", 0.4162, 0.5063, 0.1232], ["Al", 0.8011, 0.349, 0.22], ["O", 0.7434, 0.0584, 0.3701], ["O", 0.7893, 0.998, 0.0329], ["Al", 0.1166, 0.8351, 0.885], ["B", 0.1708, 0.9859, 0.5841], ["B", 0.5882, 0.5781, 0.9792], ["B", 0.811, 0.6572, 0.0194], ["B", 0.3384, 0.9194, 0.9354], ["B", 0.0826, 0.9812, 0.2131], ["O", 0.5588, 0.6848, 0.9843], ["O", 0.1222, 0.8077, 0.7428]]}, "run_times": ["r²SCAN and HSE06 on the channel's crystal in our DFT code (8 atoms): 28 s on 16 vCPUs (AMD EPYC).", "melt, quench and vibrations of the glass with PET-MAD, 6 runs (125 atoms): 2,730 to 4,845 s each on 4 vCPUs (AMD EPYC).", "r²SCAN relaxation of the glass in our DFT code, 6 runs (125 atoms): 120 to 436 s each on 16 vCPUs (AMD EPYC, Intel Xeon).", "levels of the glass in our DFT code, once with HSE06 and twice with dielectric-dependent PBE0, 6 runs (125 atoms): 251 to 324 s each on 16 vCPUs (AMD EPYC, Intel Xeon).", "melt and quench of the insulator on the channel with PET-MAD, 10 runs (275 atoms): 1,328 to 2,486 s each on 16 vCPUs (AMD EPYC).", "r²SCAN relaxation of the stack in our DFT code, 10 runs (275 atoms): 223 to 358 s each on 16 vCPUs (AMD EPYC, Intel Xeon)."]}